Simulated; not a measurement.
{"property": "formation energy and charge levels of a defect in a 2D semiconductor or insulator", "host": "monolayer MoSSe (Janus 2H)", "formula": "MoSSe", "defect": "an adatom of S on the S face", "symbol": "S_ad", "series": ["Adatoms on the S face, in monolayer MoSSe, with what is put in changing", "Monolayers with S as an adatom, with the host changing"], "method": "Plane-wave PAW DFT in our DFT code, on a free-standing monolayer that repeats only in its plane, with no symmetry and no vibrations. r²SCAN+rVV10 made 76 rough relaxations in a cell of 48 sites at one k-point, from different sites, remade bonds, random moves and net spins, and from the lowest neutral shapes among 120 relaxations in the learned potential PET-MAD and in another. r²SCAN+rVV10 relaxed the lowest few at each charge in the main cell of 108 sites at Γ, and HSE06, which has no dispersion here, relaxed the lowest few of those, and each charge's shape at the next. r²SCAN+rVV10 also tried HSE06's lowest. rev-vdW-DF2 relaxed only r²SCAN+rVV10's lowest, or failing that HSE06's. Each of these three functionals has its own lattice, which is held. Forces were brought under 0.025 eV/Å. The charges from −2 to +2 were tried. The screened hybrid is a single point on HSE06's structure. It is r²SCAN with a share of exact exchange that follows the sheet's calculated screening, from 6% at short range to 100% at long range. Spin–orbit coupling is only in the values that name it, which are single points with any moment along the normal. Each listed charge's lowest state in the main cell was tested by our DFT code's search for lower electronic states. A charged cell is corrected to a lone defect by our own form of the dielectric-slab correction (after Komsa and others, Phys. Rev. X 4, 031044), with r²SCAN+rVV10's static polarisabilities and the far atoms' potentials.", "lab_check_and_known_error": "This kind missed its lab check for levels, sites and ionisation energies, and passed it for the type of doping. The levels were measured by tunnelling in Mo and W dichalcogenides on substrates, while these sheets are free, and are themselves uncertain by 0.1 to 0.35 eV. With spin–orbit shifts added, HSE06's one-electron levels missed 21 measured depths by 0.30 eV on average (14% of the gap, against a mark of 10%), mostly by being shallower, and ordered 87% of clearly different pairs rightly. Its charge transition levels missed 12 by 0.29 eV (15%), the screened hybrid's by 0.27 (14%), and both ordered only 55% rightly. HSE06 had the measured type of doping in 24 of 26 cases, and the site, shape or spin in 10 of 14, some of them measured on thicker crystals, and two hosts' ionisation energies missed by 3% on average. Before doubtful measurements were set aside those were 25 of 29, 10 of 15 and, for three hosts, 6%. No formation energy was checked against a measurement. In r²SCAN+rVV10, and mostly in Mo and W dichalcogenides, a cell about twice as large moved formation energies and levels by 0.02 eV on average (under 1% of the mean energy or gap), though a shallow carrier's can move by 0.2. In that functional VASP repeated 49 formation energies to 0.02 eV on average (0.7% of their mean size), and 99 levels to under 0.01 eV (0.3% of the gap). In 59 cases from across this kind, a search with three times the starts found an HSE06 state that was over 0.1 eV lower (4% of a typical gap) at 10 of 195 charges, by up to 0.85 eV, though at none in a Mo or W dichalcogenide.", "definitions": "A defect counts as named while its guests stay near their sites and no other atom leaves its own by most of a bond. Other defects of the same atoms, such as swaps, weren't searched in full. Charge transition levels are thermodynamic, between the lowest shapes and spins found at each charge, and include the weakly screened energy of charging a sheet in vacuum. Of the band gaps, only the screened hybrid's and G₀W₀'s have that energy too, so a level just beyond another method's edge (a negative depth) can be inside a free sheet's gap. The screened hybrid's depths can be a few tenths of an eV too large, as its gap is mostly wider than G₀W₀'s and lacks spin–orbit coupling. A substrate or a dielectric would narrow the gap, and make donors and acceptors shallower. A carrier spreads over the cell if its mean weight on the outer half of the atoms is over 60% of that on all. A charge that is only such a carrier isn't counted, and a method that doesn't hold a charge has no value for its levels. A defect that is positive at mid-gap acts as a donor, and one that is negative as an acceptor, while a neutral one may still be a deep trap. There two charges are given where a level lies within 0.1 eV, and a neutral defect's spread carrier counts as given up. The screening length is 2π times the in-plane polarisability. One-electron levels are Kohn–Sham eigenvalues above that method's valence band, aligned by the far atoms with no charge correction. They're among the ten bands on either side of the last filled one, less those that spread over the cell. Without spin or spin–orbit coupling each holds two electrons. HSE06's solid reservoirs have r²SCAN+rVV10's cells, which are scaled to its own minimum unless they hold layers, chains or molecules. In a limit that is rich in one of the host's elements, the monolayer sets the other's, and no further compound is considered. A method in which the monolayer is unstable against its elements has no such limits. Heights count from the bent sheet, and nearest atoms are in Å from the defect's middle, with z along the normal. Moments are Hirshfeld's. A small v is a vacancy.", "notes": ["At the charge +2, HSE06 didn't hold a further hole at the defect.", "At the charge -1, r²SCAN+rVV10 didn't hold a further electron at the defect.", "At the charge -2, r²SCAN+rVV10 didn't hold a further electron at the defect.", "In the screened hybrid the charge +1 is stable over less than 0.15 eV, which is within the method's error."], "host_values": {"vacuum": "Energies count from the mean of the two faces' vacuum levels. In HSE06 that of the S face, at positive z, lies 0.78 eV above the Se face's.", "lattice_constants_Å": {"HSE06": [3.215], "r²SCAN+rVV10": [3.237], "rev-vdW-DF2": [3.236]}, "bonds_in_HSE06_Å": {"Mo–S": [2.4], "Mo–Se": [2.5]}, "band_gap_eV": {"HSE06": 2.1, "screened hybrid": 2.59, "r²SCAN+rVV10": 1.67, "rev-vdW-DF2": 1.61, "r²SCAN+rVV10 with spin–orbit coupling": 1.6, "G₀W₀ from r²SCAN, on HSE06's structure": 2.33}, "valence_band_from_the_vacuum_eV": {"HSE06": -6.07, "screened hybrid": -6.33, "r²SCAN+rVV10": -5.88, "rev-vdW-DF2": -5.86, "r²SCAN+rVV10 with spin–orbit coupling": -5.82}, "static_screening_length_in_r²SCAN+rVV10_Å": 46.3, "formation_energy_eV_per_formula_unit": {"HSE06": -2.58, "r²SCAN+rVV10": -2.38, "rev-vdW-DF2": -2.23}}, "formation_energy_when_neutral_eV": {"from α-S": {"HSE06": 1.14, "r²SCAN+rVV10": 1.04, "rev-vdW-DF2": 1.02}}, "energy_released_as_the_free_neutral_atom_joins_the_sheet_eV": {"HSE06": 1.68, "r²SCAN+rVV10": 2.03, "rev-vdW-DF2": 2.13}, "charge_with_the_Fermi_level_at_mid_gap": {"HSE06": "0", "screened hybrid": "0", "r²SCAN+rVV10": "0", "rev-vdW-DF2": "0"}, "charges_stable_within_the_gap": {"HSE06": [0], "screened hybrid": [1, 0]}, "charge_transition_levels": [{"transition": "(+1/0)", "from_the_vacuum_eV": {"HSE06": -6.29, "screened hybrid": -6.26, "r²SCAN+rVV10": -6.17, "rev-vdW-DF2": -6.15}, "above_the_valence_band_eV": {"HSE06": -0.22, "screened hybrid": 0.07, "r²SCAN+rVV10": -0.29, "rev-vdW-DF2": -0.28}, "below_the_conduction_band_eV": {"HSE06": 2.33, "screened hybrid": 2.52, "r²SCAN+rVV10": 1.96, "rev-vdW-DF2": 1.9}}], "agreement_of_the_methods": "HSE06, r²SCAN+rVV10 and rev-vdW-DF2 agree on the sign of the formation energy from the elements, and span 0.12 eV, or 11% of the largest. HSE06, screened hybrid, r²SCAN+rVV10 and rev-vdW-DF2 agree on its charge at mid-gap. From the vacuum, the 4 functionals' (+1/0) levels span 0.14 eV, or 7% of HSE06's gap.", "states": [{"charge": 1, "method": "HSE06", "net_spin_μB": 1, "structure": "One S lies 1.90 Å beyond the sheet's outer plane of atoms, in line with a site of S along the normal, with 1 S at 1.94 Å.", "largest_moments_μB": ["S 0.39", "Mo 0.19", "Mo 0.07"], "Bader_charges_e": ["S +0.03"], "one_electron_levels_in_the_gap_eV": {"HSE06": ["0.26: down, empty, 47% on S, 43% on Mo, 10% on Se"]}, "charge_correction_eV": 0.74, "nearest_atoms": ["S 0.00 0.00 3.50", "S 0.00 0.00 1.57", "S -3.19 0.01 1.62", "S -1.56 -2.79 1.61", "S -1.57 2.81 1.62", "S 1.67 -2.79 1.62", "S 1.67 2.80 1.61", "S 3.28 0.01 1.61"]}, {"charge": 0, "method": "HSE06", "net_spin_μB": 0, "structure": "One S lies 1.89 Å beyond the sheet's outer plane of atoms, in line with a site of S along the normal, with 1 S at 1.93 Å.", "Bader_charges_e": ["S -0.14"], "one_electron_levels_in_the_gap_eV": {"HSE06": [], "r²SCAN+rVV10 with spin–orbit coupling": []}, "nearest_atoms": ["S 0.00 0.00 3.48", "S 0.00 0.00 1.55", "S -1.60 -2.79 1.59", "S 1.61 2.78 1.59", "S -3.21 0.00 1.59", "S -1.61 2.78 1.59", "S 1.61 -2.79 1.59", "S 3.22 0.00 1.59"]}], "lowest_neutral_shapes_of_the_search": [{"method": "r²SCAN+rVV10, roughly, in the small cell", "above_the_lowest_eV": 0.0, "net_spin_μB": 0, "structure": "One S lies 1.90 Å beyond the sheet's outer plane of atoms, in line with a site of S along the normal, with 1 S at 1.93 Å."}, {"method": "r²SCAN+rVV10, roughly, in the small cell", "above_the_lowest_eV": 1.48, "net_spin_μB": 0, "structure": "One S lies 0.98 Å beyond the sheet's outer plane of atoms, with 1 S at 1.99 Å and 1 Mo at 2.52 Å. Of the host's atoms, these have drawn apart: Mo–S from 2.41 to 3.33 Å."}], "run_times": ["r²SCAN+rVV10 single point in our DFT code (48 atoms): 18 s on 4 vCPUs (AMD EPYC).", "r²SCAN+rVV10 rough relaxations of the search, up to eight in turn, in our DFT code, 14 runs (49 atoms): 90 to 2,369 s each on 4 vCPUs (AMD EPYC, Intel Xeon).", "relaxations with a learned potential, and not DFT (49 atoms): 12 s on one shared H100.", "relaxations with the learned potential PET-MAD, and not DFT (49 atoms): 98 s on 16 vCPUs (AMD EPYC).", "r²SCAN+rVV10 single point in our DFT code, 4 runs (108 to 109 atoms): 32 to 154 s each on 16 vCPUs (AMD EPYC, Intel Xeon).", "r²SCAN+rVV10 relaxation in our DFT code, 7 runs (109 atoms): 66 to 272 s each on 16 vCPUs (AMD EPYC, Intel Xeon).", "HSE06 single point in our DFT code (108 atoms): 18 s on one H200.", "HSE06 relaxation in our DFT code, 2 runs (109 atoms): 10 to 17 s each on one H200.", "HSE06 relaxation in our DFT code (109 atoms): 334 s on 16 vCPUs (Intel Xeon).", "HSE06 search for a lower electronic state in our DFT code, 2 runs (109 atoms): 38 to 45 s each on one H200.", "r²SCAN+rVV10 search for a lower electronic state in our DFT code, 2 runs (109 atoms): 207 to 405 s each on 16 vCPUs (AMD EPYC, Intel Xeon).", "screened hybrid single point in our DFT code (108 atoms): 24 s on one H200.", "screened hybrid single point with a search for a lower electronic state in our DFT code, 2 runs (109 atoms): 34 to 108 s each on one H200.", "rev-vdW-DF2 single point in our DFT code (108 atoms): 30 s on 16 vCPUs (AMD EPYC).", "rev-vdW-DF2 relaxation with a search for a lower electronic state in our DFT code, 2 runs (109 atoms): 44 to 284 s each on 16 vCPUs (AMD EPYC, Intel Xeon).", "r²SCAN+rVV10 spin–orbit single point in our DFT code (108 atoms): 14 s on one H200.", "r²SCAN+rVV10 spin–orbit single point with a search for a lower electronic state in our DFT code, 2 runs (109 atoms): 16 to 34 s each on one H200."]}